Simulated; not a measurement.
{"formula": "CoPt6Zn5", "space_group": "Immm", "property": "plasma frequency and Fermi velocity", "method": {"name": "r²SCAN", "program": "The DFT code and BoltzTraP2 26.3.1", "known_error": "In our tests on 28 metals, its plasma frequencies missed the measured ones by 13% in the median and were mostly too high, most of all in the magnets Fe and FeSn, at 1.7 and 2.6 times the measured."}, "notes": ["BoltzTraP2 interpolated the bands from 12302 irreducible k-points. The sums over the Fermi surface are at 300 K, without spin–orbit coupling. The plasma frequency is Drude's, unscreened. All electrons are taken to have one mean free path λ, which isn't calculated. Correlations that make electrons heavier are left out.", "These are the figures of the magnetic order that is given, and can change much with that order.", "The remaining notes are on the crystal's structure and ground state.", "r²SCAN puts the magnetic metals Cr, Fe and Co too low in energy beside many of their compounds, so one that has been made can seem unstable, most of all where that element is among its competing phases.", "r²SCAN can give a metal moments that are too large, or that the real one lacks, and can choose the wrong order."], "structure": {"cell": {"a": 4.017, "b": 6.988, "c": 12.036}, "sites": [["Co", "2a", 0, 0, 0], ["Pt", "4h", 0, 0.2472, 0.5], ["Pt", "8l", 0, 0.2509, 0.1666], ["Zn", "2d", 0.5, 0, 0.5], ["Zn", "4i", 0, 0, 0.3318], ["Zn", "4j", 0.5, 0, 0.1618]], "relaxed_in": "r²SCAN", "starting_structure": "a calculated one from the Alexandria database"}, "values": {"plasma_frequency_eV": 4.98, "rms_fermi_velocity_1e5_m_per_s": 7.08, "resistivity_times_mean_free_path_1e-16_ohm_m2": 14.9, "lowest_plasma_frequency_eV": 4.13, "highest_plasma_frequency_eV": 5.95, "resistivity_times_mean_free_path_along_best_axis_1e-16_ohm_m2": 11.0, "resistivity_times_mean_free_path_along_worst_axis_1e-16_ohm_m2": 19.9}, "ground_state": {"method": "r²SCAN", "program": "dft", "energy_above_hull_meV_per_atom": 15, "magnetic_order": "antiferromagnetic"}, "notes_on_the_results": {"notes": ["The plasma frequency is 5.95 eV along b, 4.67 along a and 4.13 along c, with a root mean square of 4.98. On their own k-mesh, these sums have 0.27 states per eV and atom at the Fermi level.", "The resistivity times λ is 11.0 × 10⁻¹⁶ Ω m² along b, 16.4 along a and 19.9 along c, with a harmonic mean of 14.9."]}, "run_times": {"this_property": ["r²SCAN single point with band energies, 75 runs (24 atoms, 288 k-points, spin-polarised): from 75 s (bands at 160 k-points) to 4.5 min (bands at 300 k-points) on 16 vCPUs, summing to 3.2 h.", "BoltzTraP2, band interpolation and Boltzmann transport, 4 runs (24 atoms): from 6 s (14 bands, 74 irreducible k-points) to 16 s (16 bands, 1,385 irreducible k-points) on 4 vCPUs (AMD EPYC), summing to 42 s.", "BoltzTraP2, band interpolation and Boltzmann transport, 2 runs (24 atoms, 16 bands): 93 s (4,302 irreducible k-points) and 7.5 min (12,302 irreducible k-points) on 32 vCPUs.", "Together these used 56 vCPU-hours."]}}